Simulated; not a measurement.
{"formula": "MgNiP", "space_group": "Pnma", "property": "orbital make-up of the electronic states", "method": {"name": "r²SCAN, with Löwdin's projections of the states", "program": "our DFT code", "known_error": "In our tests on 61 crystals, our DFT code and VASP agreed within 0.05 eV on a centre and 1 point on a share nine times in ten, but another choice of orbitals often changes a share by 10 to 60% of itself, and typically moves a centre by 0.1 eV, or by 0.3 for an early metal's d and 0.7 for a metal's p."}, "notes": ["Our DFT code projects the states on free atoms' orbitals, made orthogonal by Löwdin's method, and our own script averages over energy, so counts and shares are approximate.", "A shell's centre is the mean energy of the middle 80% of its filled states, over all its element's atoms, and its marks are the means around their 10% and 90% points. Its count includes its share of the bonds, so a formally empty shell has one too.", "Energies are from the Fermi level, and states are counted down to −12 eV, or −17 for P 3p. A shell may have gaps between its marks, so its centre is a mean and needn't be a level. Weight in a distant band can pull a mark far out, and the centre too.", "Densities of states are of both spins, and are converged to about 5%, except beside narrow peaks and in dips. Those at the Fermi level are averaged over about 0.1 eV, so beside a steep edge they take in its tail.", "The rest of the states lies in shells that aren't named, such as most elements' outer s, or in no orbital, as between the atoms. Most metals' empty p shells aren't projected on, so their neighbours' counts and shares take in part of that weight."], "structure": {"cell": {"a": 6.248, "b": 3.812, "c": 6.766}, "sites": [["Mg", "4c", 0.0096, 0.25, 0.1854], ["Ni", "4c", 0.1549, 0.25, 0.5662], ["P", "4c", 0.2849, 0.25, 0.8878]], "relaxed_in": "r²SCAN", "starting_structure": "a calculated one from the Open Quantum Materials Database"}, "values": {"filled_shells": {"Ni 3d": {"electrons_per_atom": 9.0, "centre_eV": -2.39, "lower_mark_eV": -4.5, "upper_mark_eV": -0.9}, "P 3p": {"electrons_per_atom": 4.4, "centre_eV": -4.69, "lower_mark_eV": -6.9, "upper_mark_eV": -1.1}}, "states_at_the_fermi_level_per_eV_per_atom": 0.42, "mean_states_per_eV_per_atom_in_ranges_from_the_fermi_level": {"−1.5 to 0 eV": 0.57, "−0.3 to 0 eV": 0.47, "0 to 0.3 eV": 0.43, "0 to 1.5 eV": 0.22}, "shares_at_the_fermi_level_percent": {"Ni 3d": 51, "P 3p": 38, "the rest": 11}, "states_at_the_fermi_level_per_eV_per_atom_of_its_element": {"Ni 3d": 0.65, "P 3p": 0.48}}, "ground_state": {"method": "r²SCAN", "program": "our DFT code", "energy_above_hull_meV_per_atom": 23, "magnetic_order": "none"}, "notes_on_the_results": {"notes": ["Within 1.5 eV of the Fermi level the density of states, per eV and atom and averaged over about 0.1 eV, is highest (0.86) at −1.35 eV. Within 1.5 eV of the Fermi level it is lowest (0.005) at the upper end of that range."]}, "run_times": {"this_property": ["Our DFT code, r²SCAN single point with density of states (12 atoms, 324 k-points, 1,870-point k-mesh for the density of states): 28 s on 16 vCPUs (AMD EPYC)."]}}